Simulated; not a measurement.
{"formula": "BaIr2In8", "space_group": "C2/m", "property": "Mössbauer parameters", "of": {"nucleus": "193Ir"}, "method": {"name": "r²SCAN", "program": "dft", "known_error": "These runs use's own PAW data, which differ from the ground state's."}, "notes": ["Spin–orbit coupling is left out, which can move the gradients at and beside Ir and In. In our tests it moved some heavy elements' by next to nothing, and Bi's in Bi₂Se₃ by over half."], "structure": {"cell": {"a": 9.249, "b": 11.631, "c": 5.26, "beta": 101.52}, "sites": [["Ba", "2a", 0, 0, 0], ["Ir", "4h", 0, 0.2895, 0.5], ["In", "4g", 0, 0.2909, 0], ["In", "4i", 0.3923, 0, 0.2365], ["In", "8j", 0.2207, 0.1298, 0.5915]], "relaxed_in": "r²SCAN", "starting_structure": "a calculated one from the Alexandria database"}, "values": {"sites": {"Ir": {"isomer_shift_mm_per_s": -0.68, "quadrupole_splitting_mm_per_s": -0.4, "Vzz_1e21_V_per_m2": -2.39, "asymmetry": 0.7, "Vzz_axis": "at 24° to its shortest bond (to In)"}}}, "ground_state": {"method": "r²SCAN", "program": "dft", "energy_above_hull_meV_per_atom": 108, "magnetic_order": "none"}, "notes_on_the_results": {"notes": ["The parameters are for atoms at rest. Velocities are for the γ ray of 73 keV. The splitting has the sign of eQVzz, for the ground level's tabulated quadrupole moment Q of +751 mb (Stone, IAEA, INDC(NDS)-0833, 2021).", "At Ir, a coarser mesh of k-points changes the quadrupole splitting by 0.03 mm/s.", "By Löwdin's projections in the DFT code, Ir's d orbitals hold 8.21 electrons, and dxy + dx²−y² − (dxz + dyz)/2 − dz² is +0.10, with z along the axis of Vzz. These counts move charge from anions to cations, so they compare only between sites with like neighbours, and to about 0.03 electron. A positive imbalance makes Vzz more positive, but uneven p orbitals, which aren't counted, often outweigh it.", "The isomer shift is against Ir metal, from the density at the nucleus by a straight line that is fitted to the measured shifts of 7 sites. So few sites make the known error itself unsure, and five of them are complex ions, which we calculated in salts of our own choice.", "The remaining notes are on the crystal's structure and ground state.", "Another structure of this formula, one built by analogy with a form of SrIr₂In₈, in space group Pbam, lies 104 meV per atom below the crystal."]}, "run_times": {"this_property": ["r²SCAN single point with electric field gradients (11 atoms, 720 k-points): 1.7 min on 4 vCPUs (Intel Xeon).", "r²SCAN single point with electric field gradients on a coarser k-mesh as a check (11 atoms, 360 k-points): 55 s on 4 vCPUs (Intel Xeon).", "r²SCAN single point (11 atoms, 360 k-points): 34 s on 16 vCPUs (Intel Xeon).", "Together these used 19 vCPU-minutes."]}}